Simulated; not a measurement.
{"formula": "CaLaCo", "space_group": "C2/m", "property": "altermagnetism and spin splitting", "method": {"name": "r²SCAN+rVV10", "program": "dft", "known_error": "Its classing of a given order agreed with a second analysis for all 137 antiferromagnets in our tests, so it is as sure as the calculated order and structure."}, "notes": ["The remaining notes are on the crystal's structure and ground state.", "r²SCAN puts the magnetic metals Cr, Fe and Co too low in energy beside many of their compounds, so one that has been made can seem unstable, most of all where that element is among its competing phases.", "r²SCAN+rVV10 can give a metal moments that are too large, or that the real one lacks, and can choose the wrong order."], "caution": "The crystal's structure or ground state is in some doubt; see the notes after the results.", "structure": {"cell": {"a": 14.862, "b": 3.81, "c": 6.351, "beta": 100.25}, "sites": [["Ca", "4i", 0.0852, 0, 0.2806], ["La", "4i", 0.3399, 0, 0.1931], ["Co", "4i", 0.2513, 0, 0.5955]], "relaxed_in": "r²SCAN+rVV10", "starting_structure": "a calculated one from the Alexandria database"}, "values": {"is_altermagnet": false, "largest_spin_moment_within_a_sphere_μB": 1.47}, "ground_state": {"method": "r²SCAN+rVV10", "program": "dft", "energy_above_hull_meV_per_atom": 121, "magnetic_order": "antiferromagnetic"}, "notes_on_the_results": {"notes": ["In the calculated order, spins are parallel out to 3.81 Å, and opposed in all of the Co–Co pairs at 5.49 Å and in none at 5.84 Å. The real crystal's pattern can be another.", "It isn't an altermagnet, since a translation takes one spin's atoms to the other's, which makes the two spins' bands the same at every k-point. None of the orders that were searched is one.", "The remaining notes are on the crystal's structure and ground state.", "Another structure of this formula, one built by analogy with a form of NaLaCo, in space group P-3m1, lies 89 meV per atom below the crystal."]}}